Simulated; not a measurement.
{"formula": "Zr2MnZn6", "space_group": "P-3m1", "property": "orbital make-up of the electronic states", "method": {"name": "r²SCAN, with Löwdin's projections of the states", "program": "our DFT code", "known_error": "In our tests on 61 crystals, our DFT code and VASP agreed within 0.05 eV on a centre and 1 point on a share nine times in ten, but another choice of orbitals often changes a share by 10 to 60% of itself, and typically moves a centre by 0.1 eV, or by 0.3 for an early metal's d and 0.7 for a metal's p."}, "notes": ["Our DFT code projects the states on free atoms' orbitals, made orthogonal by Löwdin's method, and our own script averages over energy, so counts and shares are approximate.", "A shell's centre is the mean energy of the middle 80% of its filled states, over all its element's atoms, and its marks are the means around their 10% and 90% points. Its count includes its share of the bonds, so a formally empty shell has one too.", "In our tests against measurement (in arXiv:1505.05245 and arXiv:2007.11150), r²SCAN put the d states of Zn and Cd 1.6 to 3.2 eV too high.", "Energies are from the Fermi level, and states are counted down to −12 eV, or −17 for Zr 4d and Zn 3d. A shell may have gaps between its marks, so its centre is a mean and needn't be a level. Weight in a distant band can pull a mark far out, and the centre too.", "Densities of states are of both spins, and are converged to about 5%, except beside narrow peaks and in dips. Those at the Fermi level are averaged over about 0.1 eV, so beside a steep edge they take in its tail.", "The rest of the states lies in shells that aren't named, such as most elements' outer s, or in no orbital, as between the atoms. Most metals' empty p shells aren't projected on, so their neighbours' counts and shares take in part of that weight.", "The remaining notes are on the crystal's structure and ground state.", "r²SCAN can give a metal moments that are too large, or that the real one lacks, and can choose the wrong order."], "caution": "The crystal's structure or ground state is in some doubt; see the notes after the results.", "structure": {"cell": {"a": 5.478, "c": 5.551}, "sites": [["Zr", "2d", "1/3", "2/3", 0.1364], ["Mn", "1a", 0, 0, 0], ["Zn", "6i", 0.1789, 0.8211, 0.6686]], "relaxed_in": "r²SCAN", "starting_structure": "a calculated one from the Alexandria database"}, "values": {"filled_shells": {"Zr 4d": {"electrons_per_atom": 3.6, "centre_eV": -1.59, "lower_mark_eV": -5.3, "upper_mark_eV": -0.2}, "Mn 3d": {"electrons_per_atom": 5.7, "centre_eV": -2.8, "lower_mark_eV": -4.1, "upper_mark_eV": -0.8}, "Zn 3d": {"electrons_per_atom": 9.9, "centre_eV": -7.4, "lower_mark_eV": -7.9, "upper_mark_eV": -6.9}}, "states_at_the_fermi_level_per_eV_per_atom": 0.52, "mean_states_per_eV_per_atom_in_ranges_from_the_fermi_level": {"−1.5 to 0 eV": 0.62, "−0.3 to 0 eV": 0.65, "0 to 0.3 eV": 0.49, "0 to 1.5 eV": 0.43}, "shares_at_the_fermi_level_percent": {"Zr 4d": 54, "Mn 3d": 13, "Zn 3d": 2, "the rest": 31}, "states_at_the_fermi_level_per_eV_per_atom_of_its_element": {"Zr 4d": 1.25, "Mn 3d": 0.62, "Zn 3d": 0.014}}, "ground_state": {"method": "r²SCAN", "program": "our DFT code", "energy_above_hull_meV_per_atom": 50, "magnetic_order": "antiferromagnetic"}, "notes_on_the_results": {"notes": ["Within 1.5 eV of the Fermi level the density of states, per eV and atom and averaged over about 0.1 eV, is highest (0.77) at −0.45 eV. It stays above half of that from −1.98 to +0.38 eV, which reaches beyond those 1.5 eV. Within 1.5 eV of the Fermi level it is lowest (0.37) at +0.95 eV.", "The remaining notes are on the crystal's structure and ground state.", "A non-collinear magnetic order, of which none was calculated, is likely to be lower.", "In its magnetic order, a distortion strains the crystal by up to 0.5% and shifts atoms by up to 0.01 Å, which is averaged out in the structure that is given."]}, "run_times": {"this_property": ["Our DFT code, r²SCAN single point with density of states (18 atoms, 8×8×8 k-mesh, 14×14×14 k-mesh for the density of states, spin-polarised): 4.6 min on 16 vCPUs (Intel Xeon)."]}}